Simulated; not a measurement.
{"material": "amorphous As₁₄Te₈₆", "nominal_atomic_percent": {"As": 14.0, "Te": 86.0}, "how_its_cells_were_made": "A learned potential (a NEP) cooled 6 melts of about 100 atoms (starting temperature 1200 K) at 0.7 to 2.1 K/ps, under 0.3 GPa, and another, PET-MAD, annealed them. VASP, in r²SCAN+rVV10 without spin, then relaxed each glass's atoms and volume at 0 K. The melts were cooled under a load, which was chosen to bring six trial glasses near their measured densities. So fast a quench leaves more disorder than a real glass has, and the composition may really crystallise or unmix.", "cell": "Number 4 of 6. One cell's values scatter about the glass's.", "atoms_in_the_cell": {"As": 14, "Te": 86}, "structure": {"method": "A learned potential's quench, last relaxed in r²SCAN+rVV10 by our DFT code.", "cubic_cell_side_angstrom": 15.226, "positions_angstrom": {"As": [[13.9, 12.06, 14.06], [0.54, 13.54, 14.9], [6.87, 10.7, 7.48], [14.38, 2.77, 2.3], [3.1, 3.21, 12.95], [6.04, 10.72, 14.31], [0.22, 3.15, 8.38], [4.7, 8.51, 1.62], [8.65, 11.61, 10.56], [5.39, 3.1, 1.63], [14.92, 14.25, 1.88], [9.23, 10.85, 8.24], [12.08, 12.29, 2.36], [2.02, 12.11, 2.93]], "Te": [[0.67, 6.53, 8.01], [12.89, 5.82, 0.28], [7.08, 1.49, 8.75], [3.1, 5.77, 6.87], [8.62, 3.85, 5.62], [4.91, 7.34, 14.49], [1.84, 10.67, 0.65], [12.29, 9.74, 10.07], [11.23, 9.91, 12.66], [13.24, 6.67, 12.34], [9.04, 1.09, 5.87], [7.09, 7.2, 6.11], [2.5, 8.22, 4.67], [3.62, 10.16, 11.7], [4.61, 0.76, 9.85], [7.65, 12.8, 14.19], [10.55, 7.99, 0.53], [12.32, 4.6, 2.86], [12.44, 10.05, 6.64], [15.09, 4.13, 14.9], [12.27, 14.38, 11.22], [7.6, 5.43, 2.08], [14.23, 4.07, 11.98], [6.34, 4.0, 7.65], [11.79, 13.56, 14.01], [2.46, 12.8, 11.68], [11.42, 4.23, 6.08], [0.02, 11.97, 10.9], [3.67, 3.85, 8.88], [3.28, 5.29, 11.32], [1.78, 1.26, 11.7], [3.52, 9.51, 7.33], [5.19, 1.99, 3.94], [8.96, 0.35, 1.5], [2.86, 3.86, 0.89], [11.57, 7.11, 6.51], [0.2, 12.17, 8.07], [2.05, 8.6, 9.63], [7.75, 12.95, 4.45], [10.27, 6.02, 11.57], [1.2, 8.97, 12.72], [7.46, 9.89, 5.03], [13.75, 7.1, 4.17], [12.46, 0.45, 8.39], [3.98, 12.26, 15.13], [7.08, 9.59, 1.23], [12.18, 13.57, 6.59], [5.65, 2.49, 13.04], [11.2, 2.83, 13.78], [5.31, 0.98, 0.07], [14.31, 1.54, 4.74], [15.16, 11.61, 4.39], [9.56, 14.94, 11.41], [9.77, 2.47, 11.44], [1.56, 0.91, 1.52], [6.02, 11.94, 10.31], [6.08, 14.02, 12.17], [2.85, 12.38, 7.55], [9.53, 12.05, 1.76], [6.25, 7.42, 10.12], [10.98, 10.73, 4.17], [5.58, 13.09, 2.68], [1.68, 4.47, 3.4], [9.54, 13.43, 7.41], [13.32, 10.5, 0.85], [8.81, 6.44, 13.96], [4.18, 11.0, 3.96], [2.23, 6.75, 14.2], [9.08, 2.9, 0.32], [15.13, 0.83, 13.97], [7.45, 5.25, 11.38], [3.18, 0.37, 7.48], [8.5, 7.71, 8.47], [12.77, 6.98, 9.38], [0.86, 7.13, 2.43], [6.27, 13.18, 6.88], [9.56, 7.2, 3.03], [15.14, 9.13, 5.83], [12.98, 0.76, 1.07], [0.15, 0.48, 8.15], [2.36, 1.53, 4.24], [14.67, 4.02, 5.95], [8.57, 9.41, 12.04], [5.36, 6.52, 3.29], [13.06, 3.63, 9.34], [10.69, 0.73, 3.62]]}}, "density": {"method": "The volume that VASP's r²SCAN+rVV10 gave after the learned potential's quench.", "known_error": "It was about 4% under the measured density in 32 chalcogenide glasses and films.", "g_per_cm3": 5.66}, "thermal_conductivity": {"method": "Calculated by the harmonic theory of Allen and Feldman, in r²SCAN+rVV10 without spin, by our plane-wave PAW DFT code. That relaxed the cell's atoms again at its volume, to 0.003 eV/Å, and found its force constants by perturbation theory, at 300 eV and Γ. They were interpolated to 4×4×4 wavevectors. The long-ranged forces of the Born charges are left out in this cell, where the filled and empty levels at that k-point, which may be a defect's, lie within 0.5 eV, and the levels there are smeared by 0.05 eV. A mode's diffusivity sums its couplings to the others by the heat flux, and we gave that sum's delta function a Gaussian's standard deviation of 0.26 meV, which is four spacings of the lower half of the modes. The modes have Bose–Einstein statistics, and the structure is frozen at every temperature. Anharmonicity, the long free paths of sound waves, any electrons' heat and a film's interfaces are left out.", "known_error": "It usually reads low, and it failed its check on changes. For about 35 chalcogenide glasses and films at room temperature, it gave a median of about 0.75 of the measured value, and 0.6 to 1.15 for eight in ten. Most bulk selenides read about 0.7, as did Ge₂Sb₂Te₅, the best-measured film, while one laboratory's films and two Te-rich glasses mostly read high. It followed the changes among bulk Ge–Ga–Se glasses, but among like tellurides it did worse than assuming none. Other temperatures are unchecked, and many such glasses soften or crystallise below 600 K.", "at_300_k_w_per_m_k": 0.139, "along_x_y_and_z_at_300_k_w_per_m_k": [0.129, 0.136, 0.151], "by_temperature_w_per_m_k": {"100 K": 0.132, "150 K": 0.136, "200 K": 0.138, "250 K": 0.138, "300 K": 0.139, "400 K": 0.139, "500 K": 0.139, "600 K": 0.139}}, "notes_on_the_results": {"remarks": ["2 of the 6 melts showed Bragg peaks at first, and ended amorphous only when cooled again, faster."]}, "run_times": ["r²SCAN+rVV10 relaxation, perturbation theory and Allen–Feldman sums in our DFT code (100 atoms): 3,685 s on 16 vCPUs (AMD EPYC)."]}